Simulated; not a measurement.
{"formula": "Zr6Pd7Al16", "space_group": "Fm-3m", "property": "surface energy and work function", "of": {"face": "(1 1 1)", "terminations": ["3 Al, with Pd4Al2 at 0.86 Å beneath it as cut", "3 Zr, with 3 Al at 0.15 Å beneath it as cut"]}, "method": {"name": "r²SCAN on a slab", "program": "dft", "known_error": "In our r²SCAN tests, work functions were 0.2 eV too low on average and up to 0.7 (37 faces of 16 crystals), and five elements' mean surface energies within 21% of measurement; compounds' are untested."}, "notes": ["The surface stress is rough: in our test on one face of a metal, it went from 0.8 to 1.9 N/m with the mesh and the thickness.", "The cut breaks 18.1 Al–Al (2.76 to 2.98 Å), 18.1 Zr–Al (2.92 to 3.18 Å), 10.6 Pd–Al (2.52 to 2.71 Å) and 9.1 Zr–Pd (3.19 Å) bonds per nm², for the two new faces together.", "The slab's two sides differ, so its energy and stress are their means, and any pair of numbers is in the order of the terminations.", "The slab is bare and stoichiometric. A learned potential (PET-OMat) chose its cut and starting positions, from which r²SCAN relaxed it, with its middle held. A reconstruction may have been missed, and no other thickness was tried."], "values": {"mean_surface_energy_J_per_m2": 1.71, "work_function_eV": [4.59, 4.1], "mean_tensile_surface_stress_averaged_over_directions_N_per_m": 1.8, "outer_atoms_move_out_from_slab_middle_A": [{"Al": -0.2}, {"Zr": -0.12}]}, "structure": {"cell": {"a": 12.369}, "sites": [["Zr", "24e", 0.3126, 0, 0], ["Pd", "4a", 0, 0, 0], ["Pd", "24d", 0, 0.25, 0.25], ["Al", "32f", 0.1203, 0.1203, 0.1203], ["Al", "32f", 0.3334, 0.3334, 0.3334]], "relaxed_in": "r²SCAN", "starting_structure": "a calculated one from the Materials Project", "slab": {"atoms": 58, "thickness_A": 14.3, "surface_cell": {"a": 8.75, "b": 8.75, "gamma": 120.0}}}, "ground_state": {"method": "r²SCAN", "program": "dft", "energy_above_hull_meV_per_atom": 0, "magnetic_order": "none"}, "run_times": {"this_property": ["The learned potential PET-OMat, first guess at the structure, which DFT may not use (29 atoms): 8 s on 4 vCPUs (AMD EPYC).", "The learned potential PET-OMat, screening and relaxations of candidate slabs, 4 runs: from 39 s (at most 112 atoms, 1 face) to 3.0 min (at most 200 atoms, 3 faces) on 16 vCPUs, summing to 6.6 min.", "r²SCAN relaxation in a fixed cell, 2 runs (cell with vacuum): 59 s (58 atoms, 25 k-points, 5 steps) and 2.1 min (87 atoms, 15 k-points, 7 steps) on 16 vCPUs (AMD EPYC).", "r²SCAN single point, 2 runs (cell with vacuum): 4 s (58 atoms, 49 k-points) and 6 s (87 atoms, 35 k-points) on one H100 GPU.", "r²SCAN single point, 3 runs (29 atoms): from 3.7 min (525 k-points) to 4.1 min (490 k-points) on 4 vCPUs (Intel Xeon), summing to 12 min.", "r²SCAN relaxation in a fixed cell, 3 runs (cell with vacuum): from 47 s (58 atoms, 25 k-points, 5 steps) to 2.6 min (87 atoms, 15 k-points, 6 steps) on 16 vCPUs (AMD EPYC), summing to 4.3 min.", "r²SCAN single point, 3 runs (cell with vacuum): from 53 s (58 atoms, 49 k-points) to 2.6 min (87 atoms, 35 k-points) on 16 vCPUs, summing to 4.8 min.", "Together these used 5.8 vCPU-hours and 10 s of an H100.", "These runs were for 5 cuts of its faces together."]}}